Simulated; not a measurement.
{"formula": "Au12In5Ga2", "space_group": "C2/m", "property": "electric field gradients and quadrupole couplings", "method": {"name": "r²SCAN", "program": "dft", "known_error": "These runs use's own PAW data, which differ from the ground state's."}, "notes": ["The gradients are for atoms at rest. Vzz is the tensor's principal value of largest size. A coupling is the size of eQVzz/h, for the isotope's tabulated quadrupole moment Q (Stone, IAEA, INDC(NDS)-0833, 2021). A site's number counts its element's sites in the structure's order.", "Spin–orbit coupling is left out, which can move the gradients at and beside Au and In. In our tests it moved some heavy elements' by next to nothing, and Bi's in Bi₂Se₃ by over half."], "caution": "Some of these results are doubtful; see the notes after them.", "values": {"sites": {"Au1": {"Vzz_1e21_V_per_m2": 17.8, "asymmetry": 0.34, "Vzz_axis": "at 54° to its shortest bond (to Ga)", "isotope": "197Au", "quadrupole_coupling_size_MHz": 235, "highest_NQR_line_MHz": 120}, "Au2": {"Vzz_1e21_V_per_m2": 5.63, "asymmetry": 0.39, "Vzz_axis": "towards a neighbouring In", "isotope": "197Au", "quadrupole_coupling_size_MHz": 74.5, "highest_NQR_line_MHz": 38.2}, "Au3": {"Vzz_1e21_V_per_m2": 12.8, "asymmetry": 0.68, "Vzz_axis": "at 85° to its shortest bond (to Ga)", "isotope": "197Au", "quadrupole_coupling_size_MHz": 169, "highest_NQR_line_MHz": 90.7}, "Au4": {"Vzz_1e21_V_per_m2": 10.1, "asymmetry": 0.89, "Vzz_axis": "at 75° to its shortest bond (to Ga)", "isotope": "197Au", "quadrupole_coupling_size_MHz": 134, "highest_NQR_line_MHz": 75.4}, "In1": {"Vzz_1e21_V_per_m2": -12.4, "asymmetry": 0.65, "isotope": "115In", "quadrupole_coupling_size_MHz": 231, "highest_NQR_line_MHz": 37.2}, "In2": {"Vzz_1e21_V_per_m2": -13.1, "asymmetry": 0.56, "isotope": "115In", "quadrupole_coupling_size_MHz": 244, "highest_NQR_line_MHz": 39.6}, "In3": {"Vzz_1e21_V_per_m2": 5.21, "asymmetry": 0.27, "isotope": "115In", "quadrupole_coupling_size_MHz": 97.3, "highest_NQR_line_MHz": 16.1}, "Ga": {"Vzz_1e21_V_per_m2": -3.56, "asymmetry": 0.3, "isotope": "69Ga", "quadrupole_coupling_size_MHz": 14.7, "highest_NQR_line_MHz": 7.46}}}, "structure": {"cell": {"a": 11.979, "b": 8.932, "c": 7.263, "beta": 106.94}, "sites": [["Au", "4i", 0.1334, 0, 0.577], ["Au", "4i", 0.4924, 0, 0.7032], ["Au", "8j", 0.1271, 0.226, 0.2587], ["Au", "8j", 0.1444, 0.2289, 0.8533], ["In", "2a", 0, 0, 0], ["In", "4i", 0.2906, 0, 0.3656], ["In", "4i", 0.3322, 0, 0.9206], ["Ga", "4h", 0, 0.2402, 0.5]], "relaxed_in": "r²SCAN", "starting_structure": "a calculated one from the Alexandria database"}, "ground_state": {"method": "r²SCAN", "program": "dft", "energy_above_hull_meV_per_atom": 34, "magnetic_order": "none"}, "notes_on_the_results": {"notes": ["By Löwdin's projections in the DFT code, Au1's d orbitals hold 9.68 electrons, and dxy + dx²−y² − (dxz + dyz)/2 − dz² is −0.01, with z along the axis of Vzz; Au3's d orbitals hold 9.69 electrons, and dxy + dx²−y² − (dxz + dyz)/2 − dz² is −0.05, with z along the axis of Vzz; Au4's d orbitals hold 9.69 electrons, and dxy + dx²−y² − (dxz + dyz)/2 − dz² is −0.03, with z along the axis of Vzz. These counts move charge from anions to cations, so they compare only between sites with like neighbours, and to about 0.03 electron. A positive imbalance makes Vzz more positive, but uneven p orbitals, which aren't counted, often outweigh it.", "The gradient at Au1, Au2, Au3 and Au4 is less sure than the known error says. Those of linear gold(I) were 11 to 38% too small, and those of square-planar gold(III) up to 1.9 mm/s off, most of all where the measured one is near zero.", "At In1, In2, In3 and Ga, a coarser mesh of k-points may change the gradient by up to a quarter, or by 0.04 × 10²¹ V/m² where it is small.", "Where the asymmetry is near 1, Vzz's sign and axis say little."]}, "run_times": {"this_property": ["r²SCAN single point with electric field gradients (19 atoms, 540 k-points): 73 s on 16 vCPUs (Intel Xeon).", "r²SCAN single point with electric field gradients on a coarser k-mesh as a check (19 atoms, 294 k-points): 45 s on 16 vCPUs (Intel Xeon).", "r²SCAN single point (19 atoms, 294 k-points): 54 s on 16 vCPUs (Intel Xeon).", "Together these used 46 vCPU-minutes."]}}